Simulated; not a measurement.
{"formula": "Ag2F", "space_group": "P-3m1", "property": "vacancy", "of": {"defect": "Ag vacancy", "charge": 0}, "method": {"name": "r²SCAN supercell, relaxed in a fixed cell", "program": "dft", "known_error": "In 25 pure metals the vacancy's energy was 0.3 eV from the measured one on average and up to 1.1 eV off; no alloy or metallic compound was checked, and of magnetic compounds only two oxides, whose O vacancies were 0.3 and 0.9 eV too high."}, "notes": ["It is in a supercell of 48 atoms that repeats every 9.8 Å.", "In the compound the chemical potential of Ag is at most its element's, and wherever it is lower, the vacancy costs less by as much."], "structure": {"cell": {"a": 2.995, "c": 5.723}, "sites": [["Ag", "2d", "1/3", "2/3", 0.3068], ["F", "1a", 0, 0, 0]], "relaxed_in": "r²SCAN", "starting_structure": "a measured one from the Crystallography Open Database"}, "values": {"formation_energy_with_its_atom_put_in_its_element_eV": 0.68, "the_same_with_no_atom_moved_eV": 0.81, "element_as": "fcc Ag (space group Fm-3m)", "change_of_net_moment_muB": 0.0}, "ground_state": {"method": "r²SCAN", "program": "dft", "energy_above_hull_meV_per_atom": 0, "magnetic_order": "none"}, "notes_on_the_results": {"notes": ["Relaxing moves the nearest atoms: 3 F by 0.05 Å outwards on average; 3 Ag by 0.04 Å inwards.", "A learned potential (PET-OMat) gave DFT its first guess, and found no other low minimum by pushing the atoms around this vacancy."]}, "run_times": {"this_property": ["The learned potential PET-OMat, relaxations of a supercell with a vacancy (47 atoms, 1 defect position): 33 s on 16 vCPUs (AMD EPYC).", "r²SCAN relaxation in a fixed cell, 2 runs (3×3×3 k-mesh): 40 s (47 atoms, 3 steps) and 55 s (48 atoms, 4 steps) on 16 vCPUs (AMD EPYC).", "r²SCAN single point, 4 runs (47 atoms): from 30 s (3×3×3 k-mesh) to 2.4 min (6×6×6 k-mesh) on 16 vCPUs (AMD EPYC), summing to 4.7 min.", "r²SCAN single point, 2 runs (3 atoms): 7 s (432 k-points) and 22 s (3,456 k-points) on 4 vCPUs (AMD EPYC).", "Together these used 1.8 vCPU-hours.", "Its runs, timed or not, include those on the perfect crystal, but not any shared ones behind its element's energy."]}}